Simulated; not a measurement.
{"formula": "ZrGe3", "space_group": "Cmcm", "property": "optical response and colour of a metal", "method": {"name": "r²SCAN", "program": "dft", "known_error": "In our tests on 21 metals, its reflectance near 633 nm missed the measured one by 4 percentage points in the median, but by 19 to 28 in copper, TiN and AuAl₂, and in an earlier test by 38 in VN."}, "notes": ["The spectrum is that of independent particles, without local fields or spin–orbit coupling. The free electrons' damping isn't calculated, but taken as 0.1 eV. The transitions between bands are smeared by 0.1 eV, and their lifetimes, which would smooth peaks and dips, are left out.", "A reflectance is a flat surface's at normal incidence, and the colour is that of its mirror reflection in daylight. They and ε are means over polarisations. The film is free-standing and has that mean ε, and the sunlight is AM1.5G. The sphere is far smaller than the wavelength, and a value for a range is a mean over photon energy.", "The lowest plasmon is taken as the first energy at which ε₁ rises through zero with an ε₂ under 2, or under 5 if that zero is sharp. The strongest peak of energy loss can lie far higher. Over 8 eV ε₁ often grazes zero, so the plasmon can be many eV wide, and another zero could have counted. Its energy hasn't been tested against measurement."], "structure": {"cell": {"a": 3.867, "b": 19.774, "c": 3.842}, "sites": [["Zr", "4c", 0, 0.0833, 0.25], ["Ge", "4c", 0, 0.4562, 0.25], ["Ge", "4c", 0, 0.6878, 0.25], ["Ge", "4c", 0, 0.8122, 0.25]], "relaxed_in": "r²SCAN", "starting_structure": "a calculated one from the Alexandria database"}, "values": {"unscreened_plasma_energy_of_free_electrons_eV": 4.14, "least_unscreened_plasma_energy_over_polarisations_eV": 2.73, "polarisation_of_plasmon_and_onset": "along c", "lowest_plasmon_eV": 18.11, "interband_onset_eV": null, "reflectance_percent": {"450 nm": 60, "550 nm": 62, "633 nm": 60, "650 nm": 61}, "permittivity_at_633_nm": {"ε1": 2.3, "ε2": 31}, "interband_ε2": {"0.5 eV": 82, "0.75 eV": 47, "1 eV": 33, "1.25 eV": 31, "1.5 eV": 34, "2 eV": 31, "3 eV": 21, "5 eV": 13}, "colour_CIELAB": {"L*": 82, "a*": -1, "b*": 1, "C*": 2}, "sunlight_absorbed_by_an_opaque_piece_percent": 38, "daylight_through_a_10_nm_film_percent": 14, "width_of_hyperbolic_range_eV": 0.0, "absorption_of_a_small_sphere_in_water_um2_per_um3": {"400 to 700 nm": 9.9, "700 to 1350 nm": 3.6}, "mean_interband_ε2_from_800_to_2500_nm": 41}, "ground_state": {"method": "r²SCAN", "program": "dft", "energy_above_hull_meV_per_atom": 99, "magnetic_order": "none"}, "notes_on_the_results": {"notes": ["The free electrons' plasma energy is 4.14 eV (4.6 along a, 2.7 along b and 4.8 along c). The plasmon is given for light polarised along c, where the crystal conducts best. That polarisation's ε₁ first rises through zero at 1.19 eV, but with an ε₂ of 37 that is too damped to count as a plasmon. The lowest zero that is sharp, or has little loss, is the plasmon at 18.11 eV.", "For light polarised along c, the ε₂ of the transitions between bands is already over 1 at 0.3 eV, the lowest energy that is looked at, so no onset is given. A clear window, in which it stays under 1 just above the plasmon, is looked for only where the plasmon lies under 5 eV.", "At 633 nm, by axis, ε is −2.7 + 32i along a, 14 + 29i along b and −4.2 + 32i along c. Depending on the polarisation, it reflects 63% along a, 55% along b and 63% along c, a contrast of 8 points.", "The absorption of a small sphere of it in water has no strong, clear peak between 0.5 and 5 eV, but rises to 40 μm² per μm³ by 5 eV. The sphere's plasmon needs ε₁ near −3.5 and a small ε₂.", "From 0.55 eV to 3.45 eV, ε₁ is negative for one polarisation and positive for another. But to count as hyperbolic it has to be larger in size than ε₂ in both, and no such range is 0.05 eV wide. Within that stretch it comes nearest at 0.95 eV, where ε is −31 + 45i along a, 15 + 22i along b and −15 + 43i along c."]}, "run_times": {"this_property": ["r²SCAN single point with independent-particle optics (8 atoms, 480 k-points, 54 empty bands): 15 min on 4 vCPUs (AMD EPYC)."]}}